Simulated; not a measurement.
{"formula": "Ba8AsP3I4", "space_group": "R-3m", "property": "Bader charges", "method": {"name": "r²SCAN+rVV10, with Bader's analysis of the density", "program": "our DFT code", "known_error": "In our tests on over 100 crystals, our DFT code's and VASP's mean charges of an element differed by 0.01 e in the median, and by about 0.3 e at most, in perchlorates, where our DFT code's match a calculation with all the electrons."}, "notes": ["A Bader charge is not an oxidation state: in a salt it's usually smaller, and in an alloy it also counts how the atoms share the space.", "Our own script averages the atoms' charges, and gives any maximum of the density on a bond between two like atoms of a non-metal or metalloid to those atoms.", "The values leave out spin–orbit coupling.", "The remaining notes are on the crystal's structure and ground state.", "The gap in r²SCAN+rVV10 is typically 20 to 30% too narrow, by our tests."], "structure": {"cell": {"a": 9.498, "c": 24.726}, "sites": [["Ba", "6c", 0, 0, 0.2664], ["Ba", "18h", 0.165, 0.835, 0.5992], ["As", "3a", 0, 0, 0], ["P", "9e", 0.5, 0, 0], ["I", "3b", 0, 0, 0.5], ["I", "9d", 0.5, 0, 0.5]], "relaxed_in": "r²SCAN+rVV10", "starting_structure": "a calculated one from the Alexandria database"}, "values": {"mean_charges_e": {"Ba": 1.36, "As": -1.87, "P": -1.9, "I": -0.82}, "mean_basin_volumes_Å3": {"Ba": 30.3, "As": 47.2, "P": 44.8, "I": 55.1}}, "ground_state": {"method": "r²SCAN+rVV10", "program": "our DFT code", "energy_above_hull_meV_per_atom": 1, "magnetic_order": "none"}, "run_times": {"this_property": ["Our DFT code, r²SCAN+rVV10 single point with Bader charges (16 atoms, 4×4×4 k-mesh): 79 s on 4 vCPUs (Intel Xeon)."]}}